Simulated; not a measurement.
{"formula": "RbKMnCl6", "space_group": "P312", "property": "refractive index and optical absorption", "method": {"name": "r²SCAN+U+rVV10 by independent particles, moved to HSE06's gap, without excitons, local fields, phonons or spin–orbit coupling", "program": "dft", "known_error": "We have no test on magnets, and in our tests on 54 other crystals with direct gaps over 1.2 eV, it missed the refractive index measured below the gap by 3% on average."}, "notes": ["In a magnet one shift for all transitions is crude, and those within an ion's own shell, which colour many such crystals, are missing.", "The onsets share the error of HSE06's gap. In our tests on 44 magnetic insulators of 3d metals, HSE06 missed the measured gap, mostly an edge of absorption, by 0.7 eV on average, and was usually too wide.", "Coordinates of k are in the reciprocal axes of the conventional cell.", "The remaining notes are on the crystal's structure and ground state.", "In our tests on five chlorides and bromides, the gap in r²SCAN with a U was up to 1.5 eV too narrow.", "r²SCAN+U+rVV10 can choose the wrong magnetic order, or give one to a crystal that really has none."], "caution": "The crystal's structure or ground state is in some doubt; see the notes after the results.", "structure": {"cell": {"a": 7.269, "c": 6.187}, "sites": [["Rb", "1a", 0, 0, 0], ["K", "1d", "1/3", "2/3", 0.5], ["Mn", "1f", "2/3", "1/3", 0.5], ["Cl", "6l", 0.4107, 0.0766, 0.7161]], "relaxed_in": "r²SCAN+U+rVV10 (U = 1.7 eV on Mn)", "starting_structure": "a calculated one from the Alexandria database"}, "values": {"refractive_index_at_long_wavelengths": 1.78, "electronic_permittivity": 3.18, "refractive_index_at_589_nm": 1.92, "birefringence_at_long_wavelengths": 0.0, "birefringence_at_589_nm": 0.003, "abbe_number": null, "onset_of_direct_absorption_at_1_per_μm_eV": 2.46, "onset_above_band_gap_eV": 0.13, "onset_of_direct_absorption_at_10_per_μm_eV": 2.88, "direct_absorption_at_589_nm_per_μm": 0, "efficiency_of_an_ideal_solar_cell_0.5_μm_thick_by_direct_absorption_percent": 12.3}, "ground_state": {"method": "r²SCAN+U+rVV10", "program": "dft", "energy_above_hull_meV_per_atom": 128, "magnetic_order": "ferromagnetic", "kind_of_order_is_decided_in_this_method": false}, "notes_on_the_results": {"notes": ["Every transition is moved up by 0.98 eV, which makes the least direct gap 2.41 eV, as in HSE06. The band gap in HSE06 is 2.33 eV, and without a phonon or the flip of a spin nothing is absorbed between the two.", "The transition across r²SCAN+U+rVV10's least direct gap, at a point near k = (0.57, −0.19, 0.34), is forbidden or nearly so: its Kane energy 2|p|²/m is under 0.01 eV. The first transition at that point whose mean Kane energy is 1 eV or more lies 2.37 eV higher.", "The polarisations' onsets lie close together: their spread, from where one reaches 1 per μm to where all do, is 0.01 eV.", "Up to 9 eV, the mean ε₂, smoothed by 0.1 eV, has peaks of 2.8 at 3.0 eV, 11 at 4.9 eV and 3.9 at 7.0 eV.", "The mean index rises by 0.2230 from 656 to 486 nm, for an Abbe number of 4.1, which doesn't count, since the crystal absorbs at or near those wavelengths.", "Sunlight (AM1.5G) offers 8.5 mA/cm² above the band gap of 2.33 eV, of which a film 500 nm thick on a mirror, with no reflection at its front, absorbs 6.6 by direct transitions. With only the radiative loss of a perfect absorber with that gap, a film's efficiency would be 12.3%.", "The remaining notes are on the crystal's structure and ground state.", "The magnetic order is undecided, since the lowest states are too close to rank with confidence.", "The gap depends on the order: in r²SCAN+U+rVV10 and on the same k-points, another state, with opposed spins and no net moment, has a gap that is 0.06 eV wider."]}, "run_times": {"this_property": ["HSE06 single point with band energies (9 atoms, 36 k-points, bands at 5 k-points, spin-polarised): 47 s on 16 vCPUs (Intel Xeon).", "r²SCAN+U+rVV10 single point with independent-particle optics (9 atoms, 150 k-points, 94 bands, k·p interpolation between the k-points, spin-polarised): 76 s on 4 vCPUs (Intel Xeon).", "r²SCAN+U+rVV10 single point with independent-particle optics (9 atoms, 150 k-points, 1 k-point for the optics, 20 empty bands, spin-polarised): 99 s on 4 vCPUs (Intel Xeon).", "Together these used 24 vCPU-minutes."]}}